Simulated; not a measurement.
{"material": "amorphous SiO₂/largely crystalline HfO₂ with an oxide layer of 75% Zr and 25% Sr", "family": "dipole layers between amorphous silica and largely crystalline hafnia", "design": {"dopant": "Sr", "codopant": "Zr", "share": 75}, "added_cations_1e14_per_cm2": {"Sr": 1.81, "Zr": 5.44}, "method": "Learned potentials made this structure. NEP89 quenched the two films, and PET-MAD relaxed them, and then, with every mass set to 25 u, melted the middle of the stack at 5000 K, held it at 3200 K for 4.5 ps, cooled it to 1400 K in 9 ps and then to 100 K, and relaxed it. r²SCAN at 500 eV (PAW, Γ point, dipole correction) then relaxed it for up to 12 steps, towards 0.12 eV/Å. Atoms tagged 0 stayed where the potentials put them, and those tagged 2 moved as one body. The undoped stacks' and crystalline oxides' values were calculated beforehand in the DFT code, with the same PAW files. A threshold shift is the vacuum step of a blank, which is the same stack with a layer of HfO₂, less this stack's.", "check_against_measurements": "This method missed its check: for six elements, differences between mean shifts were 0.32 V off, where 0.25 was allowed and predicting no change gives 0.44. That supports a large change's direction, and not its size. The other quantities are unchecked. Measured with Sr alone, in other stacks: the most negative of five caps of unknown dose (Kirsch et al., Applied Physics Letters, 2008), whose shifts were 0.25 to 0.6 V in size (Sivasubramani et al., VLSI Symposium 2007). No measured shift was compared for Zr.", "limits": "There is no silicon channel, gate metal or fixed charge, and the layer was put at the interface by hand. The potentials have no explicit long-range electrostatics. PET-MAD's energies favour large dipoles more than r²SCAN's do, so it probably exaggerates differences between layers. The slab's free faces can set its gap. The melt's height is fixed by an assumed volume for each oxide, which the added thickness mostly repeats.", "note": "This is one small glass. Its step scatters from glass to glass by 0.6 to 1.2 V, depending on the layer, so only the mean of many is a prediction. A state's shares are as the DFT code divides it among the atoms, and another division would give other shares.", "zero_of_the_shifts": "The blank only adds HfO₂ to HfO₂, which should shift nothing, yet its vacuum step lies 0.26 ± 0.05 V from that of the stack with no layer, for an unknown cause. So the zero of these shifts is unsure by about that much, and those from the blank were mostly more negative than the measured ones.", "threshold_shift_of_all_cells_V": {"mean": -0.429, "standard_error": 0.064, "cells": 127, "mean_from_the_stack_with_no_layer": -0.161}, "r2SCAN": {"vacuum_step_hafnia_less_silica_eV": -0.568, "slab_gap_eV": 3.855, "highest_filled_state_shares": {"O": 0.96, "Si": 0.0, "Hf": 0.04, "Sr": 0.0, "Zr": 0.0}, "lowest_empty_state_shares": {"O": 0.36, "Si": 0.0, "Hf": 0.32, "Sr": 0.0, "Zr": 0.32}, "threshold_shift_V": -0.821, "largest_force_left_eV_per_angstrom": 0.086, "dopants": {"Sr": {"effective_coordination_number": 5.41, "oxygen_bond_angstrom": 2.558, "share_of_its_oxygens_on_Si": 0.36, "share_of_its_oxygens_on_Hf": 0.55}, "Zr": {"effective_coordination_number": 4.55, "oxygen_bond_angstrom": 2.039, "share_of_its_oxygens_on_Si": 0.29, "share_of_its_oxygens_on_Hf": 0.62}}, "Si_O_Si_bridges": 44, "oxygens_on_one_Si": 8, "O_O_bonds": 0}, "structure_from_the_learned_potentials": {"cell_angstrom": [10.5, 10.5, 29.0], "elements": "O O O Si O O Si Si O O O O O O Si O O Si Si O O O Si O O Si Si Si Si O O O Si Si O O O O O O O O O Si O Si O O O O O O Si Si Si O Si O Si O Si O O Si O Si Si O O O O O O O Hf O O O Hf O O O Hf O O O O Hf Hf Hf O Hf Hf Hf O Hf Hf O Hf O Hf Hf O O O Hf Hf O O O O O Hf O O O Hf O O O Hf Hf O Hf O Hf Hf O O O O O O O O O Hf O O O O O O O O O O O Sr Zr Zr O Zr O O Zr O O O Zr O O Zr Sr O O", "tags": "0010101110110011100001100000111101010111100011001100110001111111000011002121222112111212221121211121112122122111121222122221211111122211222212121111111111111111111111", "positions_angstrom": [[1.993, 1.491, 8.787], [4.124, 2.274, 7.39], [2.313, 6.499, 11.336], [9.264, 4.665, 5.865], [8.773, 8.98, 9.965], [5.684, 2.677, 5.358], [4.793, 9.499, 9.405], [3.181, 3.2, 11.337], [8.234, 1.002, 10.179], [8.797, 4.752, 7.42], [0.416, 8.381, 12.753], [0.857, 5.666, 9.463], [2.145, 7.383, 7.85], [10.11, 0.345, 8.542], [6.504, 5.532, 10.381], [9.251, 2.668, 11.966], [1.806, 4.046, 11.63], [0.971, 0.713, 7.779], [4.201, 2.12, 5.784], [4.209, 0.537, 5.422], [8.827, 8.846, 5.875], [2.636, 1.722, 11.65], [8.687, 10.353, 9.113], [0.707, 1.694, 6.496], [6.186, 9.282, 5.854], [2.077, 8.446, 6.617], [9.853, 7.606, 6.185], [4.667, 9.713, 6.243], [3.358, 0.307, 11.526], [6.274, 9.282, 9.976], [7.491, 4.804, 11.533], [6.549, 4.509, 9.103], [0.854, 7.152, 8.814], [8.924, 4.058, 11.189], [7.365, 2.613, 7.489], [3.493, 3.406, 9.742], [4.688, 10.034, 7.831], [4.008, 8.156, 10.018], [1.013, 6.021, 13.871], [0.745, 8.289, 10.019], [2.245, 9.654, 11.608], [10.065, 7.369, 7.811], [2.804, 2.816, 5.211], [7.881, 3.848, 8.407], [4.158, 0.281, 10.143], [4.094, 0.188, 14.327], [1.689, 9.894, 7.222], [1.978, 3.761, 7.488], [10.076, 5.196, 11.627], [7.512, 8.06, 12.141], [3.549, 8.567, 5.942], [7.71, 10.076, 7.878], [3.876, 7.083, 11.262], [1.146, 5.388, 11.036], [2.926, 2.761, 8.357], [8.186, 3.61, 5.192], [1.425, 3.113, 6.103], [7.232, 6.853, 9.824], [9.006, 1.072, 11.613], [10.351, 0.137, 11.463], [7.426, 8.29, 10.586], [8.079, 0.494, 12.796], [5.026, 5.934, 10.965], [0.694, 9.221, 11.376], [9.304, 6.249, 5.449], [7.235, 2.443, 5.867], [7.643, 9.903, 6.268], [7.726, 0.898, 5.576], [8.928, 3.64, 9.634], [4.4, 3.534, 12.349], [0.268, 4.088, 5.532], [0.856, 7.983, 5.634], [8.382, 4.842, 23.755], [1.107, 4.306, 16.396], [1.837, 3.089, 23.379], [0.365, 8.838, 15.775], [8.379, 1.343, 23.751], [0.366, 10.09, 21.994], [9.752, 8.339, 22.28], [4.55, 1.439, 19.991], [9.19, 8.379, 20.167], [0.364, 3.091, 21.992], [1.309, 7.791, 17.328], [6.888, 2.133, 15.122], [9.701, 1.333, 20.208], [3.089, 10.097, 21.796], [0.818, 2.166, 14.104], [1.838, 10.09, 23.381], [1.838, 6.589, 23.375], [7.089, 6.59, 23.383], [1.322, 1.195, 16.791], [3.148, 3.041, 19.642], [4.504, 8.342, 22.278], [3.388, 10.0, 19.577], [3.132, 8.342, 23.747], [8.509, 10.272, 19.707], [8.395, 6.624, 19.475], [1.235, 3.441, 19.108], [7.085, 3.089, 23.38], [9.946, 10.235, 18.259], [7.966, 3.418, 19.548], [7.662, 3.804, 16.17], [0.689, 1.341, 23.807], [4.218, 4.74, 20.176], [3.132, 4.839, 23.746], [9.752, 1.34, 22.28], [0.468, 1.52, 18.568], [5.941, 8.344, 23.808], [5.614, 3.089, 21.99], [1.679, 5.997, 18.15], [2.051, 9.015, 18.572], [7.716, 8.699, 15.383], [5.932, 1.173, 18.399], [3.091, 6.592, 21.792], [4.562, 10.254, 17.977], [5.616, 6.592, 21.993], [4.499, 1.339, 22.28], [0.691, 4.843, 23.805], [6.79, 7.498, 18.784], [8.34, 10.09, 21.796], [7.087, 10.09, 23.38], [9.75, 4.84, 22.28], [8.382, 8.34, 23.753], [3.116, 5.094, 16.861], [0.691, 8.337, 23.806], [5.205, 6.423, 19.562], [9.075, 9.148, 16.75], [5.429, 10.065, 15.0], [9.441, 2.86, 18.011], [9.556, 4.872, 20.04], [8.422, 5.099, 17.747], [8.339, 6.59, 21.797], [0.366, 6.59, 21.986], [5.94, 4.84, 23.804], [6.705, 2.955, 17.863], [2.116, 1.134, 19.626], [4.503, 4.84, 22.276], [5.938, 1.34, 23.806], [3.085, 3.086, 21.793], [3.131, 1.342, 23.756], [2.624, 7.222, 15.842], [8.336, 3.094, 21.796], [4.442, 8.276, 20.147], [5.618, 10.091, 21.987], [2.652, 9.894, 14.564], [7.195, 1.432, 19.894], [3.357, 4.497, 14.951], [9.241, 0.367, 15.528], [8.936, 6.94, 13.548], [4.866, 3.44, 14.315], [10.497, 4.716, 18.098], [7.354, 10.185, 17.92], [2.136, 7.675, 13.869], [6.895, 5.12, 19.912], [9.21, 4.367, 14.928], [0.636, 4.108, 14.503], [6.205, 4.695, 15.271], [4.5, 6.296, 17.732], [3.716, 3.454, 17.782], [0.839, 0.498, 15.124], [4.416, 0.127, 12.73], [3.977, 1.726, 14.795], [7.399, 0.239, 14.593], [5.524, 8.332, 16.72], [3.882, 7.588, 12.821], [9.781, 7.361, 17.735]]}, "structure_after_r2SCAN": {"cell_angstrom": [10.5, 10.5, 29.0], "elements": "O O O Si O O Si Si O O O O O O Si O O Si Si O O O Si O O Si Si Si Si O O O Si Si O O O O O O O O O Si O Si O O O O O O Si Si Si O Si O Si O Si O O Si O Si Si O O O O O O O Hf O O O Hf O O O Hf O O O O Hf Hf Hf O Hf Hf Hf O Hf Hf O Hf O Hf Hf O O O Hf Hf O O O O O Hf O O O Hf O O O Hf Hf O Hf O Hf Hf O O O O O O O O O Hf O O O O O O O O O O O Sr Zr Zr O Zr O O Zr O O O Zr O O Zr Sr O O", "tags": "0010101110110011100001100000111101010111100011001100110001111111000011002121222112111212221121211121112122122111121222122221211111122211222212121111111111111111111111", "positions_angstrom": [[1.993, 1.491, 8.787], [4.124, 2.274, 7.39], [2.369, 6.535, 11.3], [9.264, 4.665, 5.865], [8.774, 9.008, 9.983], [5.684, 2.677, 5.358], [4.817, 9.511, 9.394], [3.253, 3.197, 11.304], [8.242, 1.048, 10.121], [8.797, 4.752, 7.42], [0.438, 8.405, 12.708], [0.892, 5.674, 9.485], [2.145, 7.383, 7.85], [10.11, 0.345, 8.542], [6.54, 5.55, 10.372], [9.28, 2.669, 11.938], [1.911, 4.085, 11.691], [0.971, 0.713, 7.779], [4.201, 2.12, 5.784], [4.209, 0.537, 5.422], [8.827, 8.846, 5.875], [2.657, 1.74, 11.6], [8.686, 10.363, 9.105], [0.707, 1.694, 6.496], [6.186, 9.282, 5.854], [2.077, 8.446, 6.617], [9.853, 7.606, 6.185], [4.667, 9.713, 6.243], [3.375, 0.324, 11.456], [6.283, 9.307, 10.009], [7.539, 4.818, 11.512], [6.567, 4.534, 9.093], [0.854, 7.152, 8.814], [8.957, 4.053, 11.16], [7.365, 2.613, 7.489], [3.486, 3.448, 9.71], [4.688, 10.034, 7.831], [4.037, 8.162, 9.971], [1.087, 5.955, 13.701], [0.739, 8.298, 9.992], [2.253, 9.683, 11.533], [10.065, 7.369, 7.811], [2.804, 2.816, 5.211], [7.881, 3.848, 8.407], [4.162, 0.311, 10.07], [4.213, 0.064, 14.204], [1.689, 9.894, 7.222], [1.978, 3.761, 7.488], [10.131, 5.151, 11.6], [7.532, 8.074, 12.166], [3.549, 8.567, 5.942], [7.71, 10.076, 7.878], [3.936, 7.107, 11.229], [1.21, 5.407, 11.061], [2.926, 2.761, 8.357], [8.186, 3.61, 5.192], [1.425, 3.113, 6.103], [7.266, 6.881, 9.84], [9.023, 1.087, 11.549], [10.371, 0.162, 11.417], [7.435, 8.316, 10.616], [8.052, 0.482, 12.66], [5.059, 5.935, 10.934], [0.704, 9.24, 11.338], [9.304, 6.249, 5.449], [7.235, 2.443, 5.867], [7.643, 9.903, 6.268], [7.726, 0.898, 5.576], [8.947, 3.631, 9.61], [4.562, 3.438, 12.203], [0.268, 4.088, 5.532], [0.856, 7.983, 5.634], [8.61, 4.689, 23.458], [1.289, 4.154, 16.092], [2.066, 2.936, 23.082], [0.564, 8.589, 15.532], [8.608, 1.19, 23.454], [0.594, 9.937, 21.697], [9.981, 8.187, 21.983], [4.767, 1.291, 19.699], [9.4, 8.225, 19.874], [0.592, 2.938, 21.695], [1.496, 7.611, 17.146], [7.052, 1.876, 15.082], [9.902, 1.177, 19.908], [3.317, 9.944, 21.499], [0.916, 2.012, 13.873], [2.066, 9.937, 23.084], [2.067, 6.436, 23.078], [7.317, 6.437, 23.086], [1.469, 1.018, 16.492], [3.353, 2.872, 19.352], [4.732, 8.189, 21.98], [3.617, 9.842, 19.303], [3.361, 8.189, 23.45], [8.715, 10.114, 19.418], [8.61, 6.457, 19.213], [1.436, 3.262, 18.791], [7.313, 2.936, 23.083], [10.158, 10.041, 17.977], [8.171, 3.247, 19.302], [7.861, 3.612, 15.978], [0.918, 1.188, 23.51], [4.43, 4.573, 19.877], [3.361, 4.686, 23.448], [9.98, 1.187, 21.983], [0.673, 1.35, 18.281], [6.169, 8.191, 23.511], [5.842, 2.936, 21.692], [1.87, 5.805, 17.915], [2.256, 8.812, 18.39], [7.858, 8.449, 15.214], [6.143, 1.02, 18.105], [3.319, 6.439, 21.494], [4.769, 10.096, 17.698], [5.845, 6.439, 21.696], [4.728, 1.186, 21.983], [0.92, 4.69, 23.508], [7.014, 7.318, 18.497], [8.568, 9.938, 21.499], [7.316, 9.937, 23.082], [9.978, 4.688, 21.983], [8.611, 8.187, 23.456], [3.292, 4.928, 16.621], [0.92, 8.184, 23.509], [5.431, 6.247, 19.299], [9.259, 8.919, 16.529], [5.54, 9.866, 14.805], [9.616, 2.687, 17.711], [9.775, 4.704, 19.75], [8.607, 4.925, 17.478], [8.567, 6.437, 21.5], [0.595, 6.437, 21.689], [6.168, 4.687, 23.507], [6.874, 2.846, 17.674], [2.33, 0.966, 19.304], [4.732, 4.687, 21.978], [6.166, 1.187, 23.509], [3.314, 2.933, 21.495], [3.359, 1.189, 23.458], [2.816, 7.063, 15.672], [8.564, 2.941, 21.498], [4.692, 8.124, 19.853], [5.847, 9.938, 21.69], [2.782, 9.77, 14.424], [7.392, 1.245, 19.614], [3.56, 4.396, 14.703], [9.394, 0.091, 15.268], [8.984, 6.829, 13.496], [5.041, 3.283, 14.164], [10.684, 4.543, 17.802], [7.571, 10.025, 17.621], [2.186, 7.616, 13.793], [7.116, 4.954, 19.666], [9.366, 4.198, 14.692], [0.769, 3.971, 14.209], [6.422, 4.505, 15.052], [4.711, 6.091, 17.477], [3.917, 3.275, 17.486], [0.938, 0.325, 14.843], [4.48, 0.1, 12.599], [4.136, 1.588, 14.714], [7.497, 0.009, 14.451], [5.664, 8.116, 16.481], [3.964, 7.619, 12.766], [9.978, 7.13, 17.497]]}, "run_times": ["melt and quench of 2 cells with the learned potential PET-MAD, 64 runs (166 atoms): 2,000 to 5,212 s each on 4 vCPUs (AMD EPYC, Intel Xeon).", "r²SCAN relaxation, 128 runs (166 atoms): 101 to 847 s each on 16 vCPUs (AMD EPYC, Intel Xeon).", "HSE06 single point, 4 runs (166 atoms): 490 to 643 s each on 16 vCPUs (AMD EPYC)."]}